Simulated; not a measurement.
{"formula": "Mg2In2SeS4", "space_group": "P-3m1", "property": "band gap", "method": {"name": "HSE06, without phonons or spin–orbit coupling, but for the values that name the coupling", "program": "dft", "known_error": "In our tests on 150 semiconductors to which it gave 1 to 4 eV, HSE06 missed the measured gap by 0.3 eV on average, and was up to about 1 eV too narrow in ionic ones."}, "notes": ["The change that spin–orbit coupling makes to the gap is from HSE06 made self-consistent with it.", "In our tests on 16 gaps under 4 eV, HSE06 with the coupling was 0.2 eV narrower than measured on average, and it can be 1 eV narrower in an ionic crystal."], "values": {"band_gap_eV": 1.34, "gap_type": "direct", "valence_top_at": "Γ", "conduction_bottom_at": "Γ", "least_direct_gap_eV": 1.34, "band_gap_with_spin_orbit_eV": 1.2, "least_direct_gap_with_spin_orbit_eV": 1.2}, "structure": {"cell": {"a": 3.889, "c": 15.75}, "sites": [["Mg", "2d", "1/3", "2/3", 0.1013], ["In", "2d", "1/3", "2/3", 0.6676], ["Se", "1a", 0, 0, 0], ["S", "2d", "1/3", "2/3", 0.4038], ["S", "2d", "1/3", "2/3", 0.8187]], "relaxed_in": "r²SCAN+rVV10", "starting_structure": "a calculated one, made by putting other elements into a structure from the Materials Project or the Crystallography Open Database and relaxing it with the learned potential PET-OMat"}, "ground_state": {"method": "r²SCAN+rVV10", "program": "dft", "energy_above_hull_meV_per_atom": 55, "band_gap_eV": 0.93, "magnetic_order": "none"}, "run_times": {"this_property": ["HSE06 single point (9 atoms, 98 k-points): 16 s on 16 vCPUs (Intel Xeon).", "r²SCAN+SOC single point with band energies (9 atoms, 98 k-points, with a search for the band edges over many further k-points): 16 s on 16 vCPUs (Intel Xeon).", "HSE06+SOC single point (9 atoms, 98 k-points): 65 s on 16 vCPUs (AMD EPYC).", "r²SCAN single point, 2 runs (9 atoms): 7 s (225 k-points) and 8 s (72 k-points) on 4 vCPUs (Intel Xeon).", "r²SCAN single point with band energies, 2 runs (9 atoms, 144 k-points): 6 s (bands at 4 k-points) and 9 s (bands at 95 k-points) on 4 vCPUs.", "Together these used 28 vCPU-minutes."]}}